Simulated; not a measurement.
{"formula": "Cs2S2", "space_group": "Immm", "property": "Seebeck coefficient against doping and temperature", "of": {"carriers": "holes"}, "method": {"name": "Boltzmann equation at a constant relaxation time, on HSE06's bands with spin–orbit coupling, as our own script fitted them to its levels and r²SCAN's", "program": "The DFT code and BoltzTraP2 26.3.1", "known_error": "In our only tests with gaps over 1 eV in r²SCAN, on three oxides and TiCoSb, whose gaps reach 2.2 eV, it fell short of all 14 measured coefficients, typically by a third."}, "notes": ["BoltzTraP2 interpolated the bands from 146 k-points that symmetry leaves distinct, and misses further points near the edges by about 1 meV.", "Each mass is that of one parabolic band with as many holes and the same conductivity or Seebeck coefficient.", "The values without an axis are for grains of all orientations side by side.", "While one sign of carrier conducts, the coefficient depends on how the relaxation time changes with energy, and not on its length. The second set of values has scattering in proportion to the density of states, which in doped crystals missed measurements by more, nearly always falling short, and sometimes had the wrong sign.", "The highest power factor is sought among the dopings of 10¹⁷ to 10²¹ per cm³ that give the coefficient the carriers' own sign, and leave the Fermi level within 0.5 eV of the gap.", "Doping only moves the Fermi level in the static crystal's bands, which is crude at 10²¹ per cm³. Phonon drag and polarons are left out, and whether the crystal can be so doped or so heated isn't calculated.", "The remaining notes are on the crystal's structure and ground state.", "A real form can lie above another if it is made at high pressure or temperature. DFT can also misrank two forms, as r²SCAN puts rutile above anatase, and hcp Co above bcc.", "The gap in r²SCAN+rVV10 is typically 20 to 30% too narrow, by our tests."], "caution": "The crystal's structure or ground state is in some doubt; see the notes after the results.", "values": {"net_doping_per_cm3": [1e+18, 1e+19, 1e+20, 1e+21], "seebeck_coefficient_microvolt_per_K": {"300 K": [549, 352, 169, 54], "600 K": [650, 453, 261, 106], "900 K": [717, 519, 324, 148]}, "seebeck_coefficient_with_scattering_by_density_of_states_microvolt_per_K": {"300 K": [491, 296, 119, -10], "600 K": [581, 383, 191, 22], "900 K": [640, 442, 246, 63]}, "seebeck_coefficient_by_axis_microvolt_per_K": {"a": {"300 K": [549, 353, 171, 67], "600 K": [664, 466, 276, 132], "900 K": [741, 543, 348, 177]}, "b": {"300 K": [551, 354, 171, 55], "600 K": [652, 455, 262, 107], "900 K": [717, 519, 323, 147]}, "c": {"300 K": [546, 349, 165, 40], "600 K": [636, 438, 244, 76], "900 K": [691, 493, 297, 114]}}, "conductivity_over_relaxation_time_1e18_per_ohm_m_s": {"300 K": [0.017, 0.17, 1.7, 12], "600 K": [0.014, 0.14, 1.4, 10], "900 K": [0.01, 0.1, 0.98, 7.7]}, "conductivity_over_relaxation_time_by_axis_1e18_per_ohm_m_s": {"a": {"300 K": [0.013, 0.13, 1.3, 10], "600 K": [0.011, 0.11, 1.1, 8.9], "900 K": [0.0088, 0.088, 0.86, 7.3]}, "b": {"300 K": [0.023, 0.23, 2.2, 17], "600 K": [0.019, 0.19, 1.8, 13], "900 K": [0.014, 0.14, 1.3, 10]}, "c": {"300 K": [0.016, 0.16, 1.5, 10], "600 K": [0.013, 0.12, 1.2, 7.6], "900 K": [0.0082, 0.081, 0.78, 5.4]}}, "fermi_level_below_the_valence_band_top_eV": {"300 K": [-0.1, -0.04, 0.03, 0.19], "600 K": [-0.26, -0.14, -0.02, 0.15], "900 K": [-0.47, -0.29, -0.1, 0.1]}, "conductivity_mass_in_electron_masses": {"300 K": [1.6, 1.6, 1.7, 2.3], "600 K": [2.0, 2.0, 2.1, 2.8], "900 K": [2.8, 2.8, 2.9, 3.7]}, "seebeck_mass_in_electron_masses": {"300 K": [1.5, 1.5, 1.6, 1.8], "600 K": [1.7, 1.7, 1.7, 1.9], "900 K": [1.9, 1.9, 1.9, 2.0]}, "highest_power_factor_over_relaxation_time_1e10_W_per_m_K2_s": {"300 K": 4.9, "600 K": 12, "900 K": 17}, "doping_at_that_power_factor_per_cm3": {"300 K": 2e+20, "600 K": 5e+20, "900 K": 7e+20}, "seebeck_coefficient_at_that_power_factor_microvolt_per_K": {"300 K": 136, "600 K": 149, "900 K": 172}, "gap_of_these_bands_eV": 2.7}, "structure": {"cell": {"a": 5.091, "b": 7.387, "c": 8.821}, "sites": [["Cs", "4i", 0, 0, 0.2615], ["S", "4g", 0, 0.3571, 0]], "relaxed_in": "r²SCAN+rVV10", "starting_structure": "a measured one from the Crystallography Open Database"}, "ground_state": {"method": "r²SCAN+rVV10", "program": "dft", "energy_above_hull_meV_per_atom": 12, "magnetic_order": "none"}, "notes_on_the_results": {"notes": ["The bands are r²SCAN's, corrected by a fit to HSE06's own levels at 60 k-points. Near the edges the fit misses a point that is left out of it by about 3 meV, on average.", "The bands have a gap of 2.70 eV, against a gap of 2.02 eV in r²SCAN with spin–orbit coupling.", "Within 0.3 eV of their top, the valence bands have maxima at Γ (one valley) and at the zone-boundary point k = (0, 0, 1) (one valley, 0.20 eV lower). Here k is in the reciprocal axes of the conventional cell. Valleys with a barrier of under 15 meV between them count as one.", "The remaining notes are on the crystal's structure and ground state.", "Its volume ends 6% smaller and its cell's c ends 8% shorter than in the measured structure from which it began, which is beyond the usual error.", "The crystal lies 12 meV per atom above another structure of this formula, one built by analogy with a form of CsTe, in space group Pbam."]}, "run_times": {"this_property": ["r²SCAN single point, 2 runs (4 atoms): 7 s (72 k-points) and 7 s (288 k-points) on 4 vCPUs (AMD EPYC).", "r²SCAN single point with band energies, 3 runs (4 atoms, 72 k-points): from 5 s (bands at 7 k-points) to 9 s (bands at 77 k-points) on 4 vCPUs (AMD EPYC), summing to 22 s.", "r²SCAN+SOC single point with band energies, 2 runs (4 atoms, 72 k-points): 8 s (bands at 115 k-points) and 12 s (bands at 54 k-points) on 16 vCPUs.", "r²SCAN+SOC single point with band energies, 2 runs (4 atoms, 72 k-points): 17 s (bands at 12 k-points) and 19 s (bands at 23 k-points) on 4 vCPUs (Intel Xeon).", "Gaussian-process model of a hybrid's correction to the bands, 3 runs: 1 s each on 4 vCPUs (AMD EPYC), summing to 3 s.", "HSE06+SOC single point with band energies, 2 runs (4 atoms, 45 k-points, light settings): 30 s (bands at 28 k-points) and 44 s (bands at 20 k-points) on 16 vCPUs.", "BoltzTraP2, band interpolation and Boltzmann transport (4 atoms, 4 bands, 146 irreducible k-points): 4 s on 4 vCPUs (AMD EPYC).", "BoltzTraP2, band interpolation and search for valleys (4 atoms, 4 bands, 146 irreducible k-points): 2 s on 4 vCPUs (AMD EPYC).", "Together these used 30 vCPU-minutes."]}}